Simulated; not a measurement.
{"formula": "Sc2PdGa", "space_group": "P4/mmm", "property": "optical response and colour of a metal", "method": {"name": "r²SCAN", "program": "dft", "known_error": "In our tests on 21 metals, its reflectance near 633 nm missed the measured one by 4 percentage points in the median, but by 19 to 28 in copper, TiN and AuAl₂, and in an earlier test by 38 in VN."}, "notes": ["The spectrum is that of independent particles, without local fields or spin–orbit coupling. The free electrons' damping isn't calculated, but taken as 0.1 eV. The transitions between bands are smeared by 0.1 eV, and their lifetimes, which would smooth peaks and dips, are left out.", "A reflectance is a flat surface's at normal incidence, and the colour is that of its mirror reflection in daylight. They and ε are means over polarisations. The film is free-standing and has that mean ε, and the sunlight is AM1.5G. The sphere is far smaller than the wavelength, and a value for a range is a mean over photon energy.", "The lowest plasmon is taken as the first energy at which ε₁ rises through zero with an ε₂ under 2, or under 5 if that zero is sharp. The strongest peak of energy loss can lie far higher. Over 8 eV ε₁ often grazes zero, so the plasmon can be many eV wide, and another zero could have counted. Its energy hasn't been tested against measurement."], "values": {"unscreened_plasma_energy_of_free_electrons_eV": 4.58, "least_unscreened_plasma_energy_over_polarisations_eV": 4.41, "polarisation_of_plasmon_and_onset": "along c", "lowest_plasmon_eV": 12.68, "interband_onset_eV": null, "reflectance_percent": {"450 nm": 38, "550 nm": 43, "633 nm": 47, "650 nm": 48}, "permittivity_at_633_nm": {"ε1": -0.92, "ε2": 12}, "interband_ε2": {"0.5 eV": 50, "0.75 eV": 18, "1 eV": 16, "1.25 eV": 16, "1.5 eV": 15, "2 eV": 12, "3 eV": 9.1, "5 eV": 13}, "plasmonic_quality_−ε1/ε2_at_633_nm": 0.08, "colour_CIELAB": {"L*": 72, "a*": 0, "b*": 6, "C*": 6}, "sunlight_absorbed_by_an_opaque_piece_percent": 46, "daylight_through_a_10_nm_film_percent": 37, "width_of_hyperbolic_range_eV": 0.0, "absorption_of_a_small_sphere_in_water_um2_per_um3": {"400 to 700 nm": 20, "700 to 1350 nm": 8.4}, "mean_interband_ε2_from_800_to_2500_nm": 19}, "structure": {"cell": {"a": 4.673, "c": 3.355}, "sites": [["Sc", "2e", 0, 0.5, 0.5], ["Pd", "1a", 0, 0, 0], ["Ga", "1c", 0.5, 0.5, 0]], "relaxed_in": "r²SCAN", "starting_structure": "a calculated one from the Alexandria database"}, "ground_state": {"method": "r²SCAN", "program": "dft", "energy_above_hull_meV_per_atom": 3, "magnetic_order": "none"}, "notes_on_the_results": {"notes": ["The free electrons' plasma energy is 4.58 eV (4.4 across c and 4.9 along c). The plasmon is given for light polarised along c, where the crystal conducts best. That polarisation's ε₁ first rises through zero at 1.14 eV, but with an ε₂ of 10 that is too damped to count as a plasmon. The lowest zero that is sharp, or has little loss, is the plasmon at 12.68 eV.", "Up to 8 eV, the mean ε₂ of the transitions between bands has a local peak of 13 at 5.2 eV. For light polarised along c, the ε₂ of the transitions between bands is already over 1 at 0.3 eV, the lowest energy that is looked at, so no onset is given. A clear window, in which it stays under 1 just above the plasmon, is looked for only where the plasmon lies under 5 eV.", "At 633 nm, depending on the polarisation, it reflects 45% across c and 51% along c, a contrast of 7 points by the unrounded values.", "The absorption of a small sphere of it in water has no strong, clear peak between 0.5 and 5 eV. The sphere's plasmon needs ε₁ near −3.5 and a small ε₂.", "From 1.15 eV to 1.73 eV, ε₁ is negative for one polarisation and positive for another, and that is the widest of several such stretches. But to count as hyperbolic it has to be larger in size than ε₂ in both, and no such range is 0.05 eV wide. Within that stretch it comes nearest at 1.28 eV, where ε is −9.6 + 19i across c and 4.7 + 14i along c."]}, "run_times": {"this_property": ["r²SCAN single point with independent-particle optics (4 atoms, 784 k-points, 392-point k-mesh for the optics, 66 bands, k·p interpolation between the k-points): 56 s on 4 vCPUs (Intel Xeon)."]}}